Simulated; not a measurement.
{"formula": "KNbO3", "space_group": "R3m", "property": "elastic stiffness", "method": {"name": "r²SCAN, from the stresses under strains of about 1% with the atoms relaxed, at 0 K", "program": "dft", "known_error": "In our tests of r²SCAN on semiconductors and insulators without moments, the bulk modulus was typically 6% from the measured one (167 crystals), and the shear modulus 4%, mostly too high (57)."}, "notes": ["The constants are the independent ones, in Voigt's notation, with x along a and y in the plane of a and b.", "The first three moduli are a polycrystal's, as Hill's means of Reuss's and Voigt's bounds, and they give the sound speeds and the Debye temperature. The hydrostatic bulk modulus is a single crystal's, in the limit of zero pressure. The minimum conductivity is Cahill's estimate of what vibrations alone would carry in the same solid fully disordered, at high temperature, and isn't the crystal's.", "An elastically stable crystal can still have unstable vibrations.", "The remaining notes are on the crystal's structure and ground state.", "The gap in r²SCAN is typically 20 to 30% too narrow, by our tests."], "caution": "Some of these results are doubtful; see the notes after them.", "structure": {"cell": {"a": 5.68, "c": 6.985}, "sites": [["K", "3a", 0, 0, 0], ["Nb", "3a", 0, 0, 0.4877], ["O", "9b", 0.1656, 0.8344, 0.3499]], "relaxed_in": "r²SCAN", "starting_structure": "a calculated one from the Materials Project"}, "values": {"bulk_modulus_GPa": 124, "shear_modulus_GPa": 41.2, "young_modulus_GPa": 111, "poisson_ratio": 0.35, "elastically_stable": true, "elastic_constants_GPa": {"C11": 235, "C12": 87.7, "C13": 61.7, "C33": 230, "C44": 30.5, "C14": -35.3}, "density_g_per_cm3": 4.59, "hydrostatic_bulk_modulus_GPa": 124, "bulk_modulus_bounds_GPa": [124, 125], "shear_modulus_bounds_GPa": [22.8, 59.5], "universal_anisotropy_index": 8.1, "bulk_over_shear_modulus": 3.02, "young_moduli_along_x_y_z_GPa": [107, 107, 206], "linear_compressibilities_along_x_y_z_per_TPa": [2.53, 2.53, 2.99], "longitudinal_sound_speed_km_per_s": 6.25, "transverse_sound_speed_km_per_s": 2.99, "mean_sound_speed_km_per_s": 3.37, "debye_temperature_K": 426, "minimum_lattice_thermal_conductivity_W_per_m_K": 1.2}, "measured": ["The measured bulk modulus is 142 GPa, by x-ray diffraction, for the crystal whose published structure has space group Amm2 (quoted by Errandonea and Moya, arXiv:cond-mat/9707309, 1997).", "A bulk modulus that is fitted to volumes under pressure depends on how fast the fit lets it rise with pressure, and can be off by several per cent. At room temperature it also tends to lie below its value at 0 K.", "Measured on KNbO3 (orthorhombic, Amm2): bulk modulus 143 GPa (300 K, isothermal, Murnaghan fit up to 12 GPa, X-ray diffraction under pressure).", "Measured on KNbO3 (Amm2): bulk modulus 142 GPa (high-pressure X-ray diffraction).", "Measured on KNbO3 (perovskite type): density 4.62 g/cm³ (X-ray cell volume).", "Measured on KNbO3 (rhombic, Amm2): density 4.64 g/cm³.", "Measured on KNbO3 (distorted perovskite, Amm2): density 4.62 g/cm³."], "ground_state": {"method": "r²SCAN", "program": "dft", "energy_above_hull_meV_per_atom": 0, "magnetic_order": "none"}, "notes_on_the_results": {"notes": ["The crystal is so anisotropic that its polycrystal's shear modulus, and what follows from that, is only a rough guide."]}, "run_times": {"this_property": ["r²SCAN relaxation in a fixed cell for the elastic constants, 5 runs (5 atoms, 250 k-points): from 6 s (1 step) to 18 s (4 steps) on 4 vCPUs (AMD EPYC), summing to 74 s."]}}